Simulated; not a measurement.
{"title": "H₂O breaking the Ge–Ge chain bond of (*Ge)(*GeH)₂GeF, on Ge(110), with one H on each top Ge atom", "sort": "cleavage of a chain bond", "process": "chemical etching, by neutral molecules or atoms in a vacuum, with no ions, light or solvent", "equation": "(*Ge)(*GeH)₂GeF + H₂O(g) → (*Ge)(*GeH)GeF(OH) + *GeH₂", "notation": "A star marks an atom that is bound to the rest of the solid, a dot a dangling bond, and (g) one molecule or atom in the gas.", "surface": "Ge(110), with one H on each top Ge atom. On the reacting Ge atom, F took the place of H.", "molecules": ["H₂O, water"], "series": [{"series": "A molecule breaks one of a surface atom's bonds (the proton's relay: none; the surface: Ge(110), with one H on each top Ge atom; the site: 1; the bond: to *GeH (a chain bond); the atom's end groups: F; the atom's bonds to the solid: 3)", "what_changes": "the etchant", "here": "H₂O"}, {"series": "A molecule breaks one of a surface atom's bonds (the etchant: H₂O; the proton's relay: none; the surface: Ge(110), with one H on each top Ge atom; the site: 1; the atom's end groups: F; the atom's bonds to the solid: 3; the kind of bond: one to the solid)", "what_changes": "the bond", "here": "to *GeH (a chain bond)"}, {"series": "A molecule breaks one of a surface atom's bonds (the etchant: H₂O; the proton's relay: none; the surface: Ge(110), with one H on each top Ge atom; the site: 1; the bond: to *GeH (a chain bond); the atom's bonds to the solid: 3)", "what_changes": "the atom's end groups", "here": "F"}, {"series": "A molecule breaks one of a surface atom's bonds (the etchant: H₂O; the proton's relay: none; the atom's end groups: F; the atom's bonds to the solid: 3; the kind of bond: one to the solid)", "what_changes": "the surface and its site, and where an atom has unlike bonds the one that breaks", "here": "Ge(110), with one H on each top Ge atom; site 1; (*Ge)(*GeH)₂GeF; bond to *GeH (a chain bond)"}, {"series": "A molecule breaks one of a surface atom's bonds (the etchant: H₂O; the proton's relay: none; the surface: Ge(110), with one H on each top Ge atom; the site: 1; the atom's end groups at first: F; the kind of bond: one to the solid; the earlier steps' gas: HF)", "what_changes": "the number of earlier steps on that atom, and where an atom has unlike bonds the one that breaks", "here": "0, (*Ge)(*GeH)₂GeF, bond to *GeH (a chain bond)"}], "method": {"slab": "The slab was cut from the bulk crystal, with 5 atomic layers and an H-capped back. The lowest layer and its H are held. For this record DFT relaxed all but the 24 held atoms of the slab's 84 (Ge₆₀H₂₃F), in a periodic cell of 12.00 by 11.31 Å at 90° (1.36 nm²) that is 27.5 Å high. The cell's sides and the held atoms' places were set beforehand, with our DFT code, another plane-wave PAW code.", "dft": "Plane-wave PAW DFT in VASP 6.6.1, with a cutoff of 500 eV, a 2×2 mesh of k-points shifted from Γ by 0.5 and 0.5 of a step, Gaussian smearing of 0.01 eV and a dipole correction. Each gas is one molecule in a box, at the same cutoff. The PAW datasets are VASP's F_GW_new, Ge_GW, Ge_d, H_GW and O_GW_new, whose projectors are applied in real space on slabs. Of an element's two, the one with the d shell as valence is for its atoms in the bonds that the search named, those that leave, those bound to N, O or F before the step, and a gas's. Structures were converged on r²SCAN+rVV10's own forces, to 0.045 eV/Å unless a doubt says otherwise, by our optimiser, in which a learned potential only chooses the next point. Each energy is then a single point from a fresh start, with its total moment held at a whole number. Where a closed shell on a slab had orbitals that polarise easily, or a narrow gap, a start with opposed moments was tried too, and a triplet if that won, if the gap was narrow or, in r²SCAN+rVV10, if one atom had filled and empty levels close together. A molecule with a small gap was tried at other total moments. Other methods began from r²SCAN+rVV10's moments, and on a slab kept an open shell's total. The lowest state is given, and that search can miss a lower one. The values in HSE06-D3(BJ), rev-vdW-DF2 and RPBE are such single points on r²SCAN+rVV10's structures, and not those methods' own minima or saddles. RPBE has no dispersion term, so can put a state that dispersion binds, as it does a large adsorbed molecule, far too high. Short launches in RPBE start each run, seed its spins, and print the charges of r²SCAN+rVV10's orbitals, which they then hold still. Their energies and forces, of which VASP can warn, aren't used. HSE06's exact exchange is on VASP's coarser grid (PRECFOCK = Fast), which by an estimate puts about 1% of such cases off by 0.02 to 0.05 eV, or over 10% of a small value.", "search": "Paths were searched with the potential PET-MAD (PET-MAD-S 1.6, learned from r²SCAN without spin), with D3(BJ) added. From 2 choices of reacting atoms it relaxed 112 poses with the bonds half made, tried to climb from 16 of them to saddles, and drove the bonds from 10 other starts, and found 23 paths, repeats included. 3 of the lowest paths were then tried in DFT. The record gives one that runs downhill from the gas if there is one, and otherwise the lowest, preferring those without side reactions. Each saddle has a negative curvature in DFT, and was followed down on both sides. A lower path, or another reaction altogether, may exist. Any barrier between the gas and the path's start wasn't searched for in DFT. Beside those counts, a second search from 38 new starts, with another learned potential, offered DFT one further path. The lowest product was also sought by a second search, from new starts.", "clusters": "A value “on a cluster” is the slab's in HSE06-D3(BJ), plus the named method's less HSE06-D3(BJ)'s on H15FGe6O, which is cut from each structure around the reacting atoms, with H on its 10 cut bonds. A gas is its own cluster. Those runs are PySCF's, all-electron and scalar-relativistic (X2C), with density fitting and no counterpoise correction. The functionals are in x2c-TZVPPall with added diffuse functions, and the VV10 and rVV10 terms are evaluated on densities that were converged without them. Whatever the cluster leaves out, such as most of a molecule's binding by dispersion, stays the hybrid's. As a test of the cut, the change from r²SCAN+rVV10 to HSE06-D3(BJ) in the barrier differs by 0.03 eV between cluster and slab, or 2% of that value. In six steps of deposition, ωB97M-V's values on a cluster lay a mean 0.07 eV (6%) from its values on the whole slab in our DFT code, mostly binding more, and 0.19 eV (25%) for one adsorption.", "zero_point_terms": "They are harmonic, from the vibrations of 13 atoms at and around the reacting bonds, with all the others held. DFT's are from central differences of 0.03 Å, which soften the turning of an X–H, so that a free H₂'s or HF's reads up to about 200i cm⁻¹. "}, "known_errors": ["Where 17 saddles from the same search were set against experiments, mostly for small molecules on silicon and metals, r²SCAN+rVV10's energy from the gas was off by 0.38 eV on average (70% of their mean size), and too low in 16. Against seven measured activation energies of eliminations from silanes, halodisilanes and germanes in the gas, r²SCAN+rVV10 with zero-point terms was off by 0.18 eV on average (8%), and missed our mark on the changes between like reactions (0.28 eV off, or about 100% of their mean size). On those molecules ωB97M-V (7%) and CCSD(T) (5%) met our marks. The highest step of one atom's removal didn't predict the measured activation energies of eight whole etches of Si and SiO₂, and missed our mark. Three of those, all by halogens or their atoms, had a stage for which no path to a stable product was found, and the other five were off by 0.8 eV on average (about 80%). These checks, and any counts of repeated searches, are from calculations in our DFT code, another code. The quickest 26 of 28 steps that were searched afresh in both codes had the same sort of outcome, though in one a search found only a part of the path. Their r²SCAN+rVV10 barriers and other energies differed by a mean 0.018 eV (under 2%), and by at most 0.05 eV but for two reaction energies (0.13 and 0.28 eV), whose searches probably found different products. The other 2 weren't compared.", "In a random 44 steps with a whole barrier, a harder search from another seed moved that by a mean 0.04 eV (3%), and lowered no highest saddle by over 0.05 eV, but in two it found only a barrier 0.3 or 0.5 eV (5 or 48%) higher. Of eight with a partial or stray path, it lowered one by 1.05 eV (75% of those barriers' mean). Of 11 with no barrier, it gave a saddle in one. ", "Energies are electronic ones, extrapolated to no smearing, with no zero-point, thermal or entropy terms and no spin–orbit coupling. They hold for this slab and coverage, and the slab's size wasn't varied for this case."], "reacting_bonds": {"mechanism_searched": "The reacting Ge atom gains OH, and the Ge atom from which it parts gains H.", "site_and_mechanism": "directly", "bonds_to_form": ["Ge49–O85", "Ge57–H86"], "bonds_to_break": ["O85–H86", "Ge49–Ge57"]}, "outcome": "One saddle was found on the path.", "values": [{"quantity": "barrier", "definition": "The energy of the saddle less that of the path's start.", "eV": {"r²SCAN+rVV10": 1.9, "HSE06-D3(BJ)": 2.07, "rev-vdW-DF2": 1.88, "RPBE": 2.28, "ωB97M-V on a cluster": 2.12}, "agreement": "The slab's 3 methods with dispersion span 0.19 eV, or 10% of r²SCAN+rVV10's value.", "zero_point_term_to_add_eV": {"r²SCAN+rVV10": -0.14}}, {"quantity": "saddle's energy from the gas", "definition": "The energy of the saddle less that of the reactants apart. It's negative where the saddle lies below the gas's level.", "eV": {"r²SCAN+rVV10": 1.58, "HSE06-D3(BJ)": 1.79, "rev-vdW-DF2": 1.6, "RPBE": 2.22, "ωB97M-V on a cluster": 1.83}, "agreement": "The slab's 3 methods with dispersion agree on the sign, and span 0.21 eV, or 13% of r²SCAN+rVV10's value. RPBE, without dispersion, has the same sign as r²SCAN+rVV10.", "zero_point_term_to_add_eV": {"r²SCAN+rVV10": -0.07}}, {"quantity": "reverse barrier", "definition": "The energy of the saddle less that of the path's end.", "eV": {"r²SCAN+rVV10": 0.9, "HSE06-D3(BJ)": 0.96, "rev-vdW-DF2": 0.8, "RPBE": 0.86, "ωB97M-V on a cluster": 1.07}, "agreement": "The slab's 3 methods with dispersion span 0.16 eV, or 18% of r²SCAN+rVV10's value.", "zero_point_term_to_add_eV": {"r²SCAN+rVV10": -0.06}}, {"quantity": "adsorption energy", "definition": "The energy of the path's start less that of the reactants apart. It's negative where the gas binds, before it reacts. Only places near the reacting sites were searched.", "eV": {"r²SCAN+rVV10": -0.32, "HSE06-D3(BJ)": -0.28, "rev-vdW-DF2": -0.29, "RPBE": -0.06, "ωB97M-V on a cluster": -0.29}, "agreement": "The slab's 3 methods with dispersion agree on the sign, and span 0.04 eV, or 12% of r²SCAN+rVV10's value. RPBE, without dispersion, has the same sign as r²SCAN+rVV10.", "zero_point_term_to_add_eV": {"r²SCAN+rVV10": 0.07}}, {"quantity": "reaction energy", "definition": "The energy of the path's end less that of the reactants apart. It's negative where the step releases energy. The product is the minimum in which this path ends, and may not be the lowest.", "eV": {"r²SCAN+rVV10": 0.67, "HSE06-D3(BJ)": 0.84, "rev-vdW-DF2": 0.79, "RPBE": 1.36, "ωB97M-V on a cluster": 0.76}, "agreement": "The slab's 3 methods with dispersion agree on the sign, and span 0.17 eV, or 25% of r²SCAN+rVV10's value. RPBE, without dispersion, has the same sign as r²SCAN+rVV10.", "zero_point_term_to_add_eV": {"r²SCAN+rVV10": 0.0}}], "rate_constants": {"about": "log₁₀ of rates in s⁻¹ over one saddle at one site, by harmonic transition-state theory. Each takes its method's energies, and r²SCAN+rVV10's quantum vibrations of the atoms that the zero-point terms cover, with those under 50 cm⁻¹ raised to that. The spread is that of the methods with dispersion. It isn't the whole error, since tunnelling, other paths, anharmonic motion and the other atoms' entropy are left out. None is given where a barrier is too low for the theory, or from a molecule that the method binds by under 3kT. They haven't been checked against measurements, and aren't rates of growth or etching.", "tables": [{"of": "From the gas over the saddle. It's for a free site and an ideal gas at 1 Torr, and holds while adsorbed molecules mostly desorb again. None is given where they would mostly fill the site.", "rates": [{"celsius": 25, "log10_per_second": {"r²SCAN+rVV10": -22.9, "HSE06-D3(BJ)": -26.5, "rev-vdW-DF2": -23.1, "RPBE": -33.7, "ωB97M-V on a cluster": -27.1}, "spread_in_decades": 4.2}, {"celsius": 250, "log10_per_second": {"r²SCAN+rVV10": -12.0, "HSE06-D3(BJ)": -14.1, "rev-vdW-DF2": -12.2, "RPBE": -18.2, "ωB97M-V on a cluster": -14.4}, "spread_in_decades": 2.4}, {"celsius": 600, "log10_per_second": {"r²SCAN+rVV10": -6.1, "HSE06-D3(BJ)": -7.3, "rev-vdW-DF2": -6.2, "RPBE": -9.8, "ωB97M-V on a cluster": -7.5}, "spread_in_decades": 1.4}]}, {"of": "From the path's start over the saddle. The molecule can desorb instead, so this doesn't rank gases by how readily they react.", "rates": [{"celsius": 25, "log10_per_second": {"r²SCAN+rVV10": -18.0, "HSE06-D3(BJ)": -21.0, "rev-vdW-DF2": -17.8, "RPBE": null, "ωB97M-V on a cluster": -21.9}, "spread_in_decades": 4.1}, {"celsius": 250, "log10_per_second": {"r²SCAN+rVV10": -5.4, "HSE06-D3(BJ)": -7.1, "rev-vdW-DF2": -5.3, "RPBE": null, "ωB97M-V on a cluster": -7.6}, "spread_in_decades": 2.3}, {"celsius": 600, "log10_per_second": {"r²SCAN+rVV10": 1.3, "HSE06-D3(BJ)": null, "rev-vdW-DF2": null, "RPBE": null, "ωB97M-V on a cluster": 0.0}}]}, {"of": "Backwards from the path's end over the saddle.", "rates": [{"celsius": 25, "log10_per_second": {"r²SCAN+rVV10": -1.8, "HSE06-D3(BJ)": -2.7, "rev-vdW-DF2": -0.1, "RPBE": -1.0, "ωB97M-V on a cluster": -4.6}, "spread_in_decades": 4.5}, {"celsius": 250, "log10_per_second": {"r²SCAN+rVV10": 4.4, "HSE06-D3(BJ)": 3.9, "rev-vdW-DF2": 5.4, "RPBE": 4.8, "ωB97M-V on a cluster": 2.8}, "spread_in_decades": 2.6}, {"celsius": 600, "log10_per_second": {"r²SCAN+rVV10": 7.7, "HSE06-D3(BJ)": 7.4, "rev-vdW-DF2": 8.3, "RPBE": 7.9, "ωB97M-V on a cluster": 6.7}, "spread_in_decades": 1.6}]}]}, "notes": ["A separate search over sites and conformers found no product of this equation alone that lies more than 0.05 eV below this path's."], "states": {"about": "All of these are r²SCAN+rVV10's, unless a key names another method. An atom's number is its place in the cell, and a bonded neighbour is any atom within about 1.3 times the sum of the covalent radii, which at a saddle can be a mere contact. Energies count from the surface before the step, with any arriving gas far away. An imaginary wavenumber is from DFT's curvature along a direction that the optimiser's model gave, so its size is roughly a lower limit. Stiff vibrations are the harmonic ones above 1300 cm⁻¹, of the atoms around the reacting bonds alone. A slab's gap and edges are those of the whole thin slab at its k-points, surface states and underside included, so they aren't the material's own. Those points omit Γ, so they can overstate even the slab's gap, and serve only to compare states. Where a molecule has no bound empty level, its LUMO is a state of its box. The dipole is the whole cell's, and is positive where its positive end is on top. Bader's charges are left out where their basins were doubtful, and on a slab with covalent bonds between like atoms, where their signs can mislead. Hirshfeld's are on another scale, and are usually several times smaller. ", "in_order": [{"state": "the surface before the step", "is": "a minimum", "lengths_Å": {"Ge49–Ge57": 2.44}, "stiff_vibrations_per_cm": [2048, 2050, 2075], "bonded_neighbours_Å": {"Ge49": "F84 1.78, Ge57 2.44, Ge55 2.44, Ge45 2.44", "Ge57": "H80 1.54, Ge51 2.43, Ge49 2.44, Ge40 2.44"}, "hirshfeld_charges_e": {"Ge49": 0.18, "Ge57": 0.06}, "gap_eV": {"r²SCAN+rVV10": 2.13, "HSE06-D3(BJ)": 2.48}, "band_edges_from_the_vacuum_eV": {"r²SCAN+rVV10": {"highest_filled": -5.18, "lowest_empty": -3.05}, "HSE06-D3(BJ)": {"highest_filled": -5.36, "lowest_empty": -2.88}}, "dipole_e_Å": -0.17}, {"state": "the arriving gas", "is": "a molecule of H₂O", "lengths_Å": {"O85–H86": 0.96}, "stiff_vibrations_per_cm": [1629, 3778, 3882], "bonded_neighbours_Å": {"O85": "H86 0.96, H87 0.96", "H86": "O85 0.96"}, "hirshfeld_charges_e": {"O85": -0.31, "H86": 0.15}, "homo_lumo_gap_eV": {"r²SCAN+rVV10": 7.19, "HSE06-D3(BJ)": 7.95}}, {"state": "the path's start", "is": "a minimum", "energy_eV": -0.32, "lengths_Å": {"Ge49–O85": 3.59, "Ge57–H86": 3.81, "O85–H86": 0.96, "Ge49–Ge57": 2.44}, "stiff_vibrations_per_cm": [1634, 2050, 2074, 2084, 3654, 3830], "bonded_neighbours_Å": {"Ge49": "F84 1.80, Ge55 2.43, Ge57 2.44, Ge45 2.44", "Ge57": "H80 1.53, Ge51 2.43, Ge49 2.44, Ge40 2.46", "O85": "H86 0.96, H87 0.97", "H86": "O85 0.96"}, "hirshfeld_charges_e": {"Ge49": 0.18, "Ge57": 0.07, "O85": -0.3, "H86": 0.15}, "gap_eV": {"r²SCAN+rVV10": 2.12, "HSE06-D3(BJ)": 2.47}, "dipole_e_Å": -0.2}, {"state": "the saddle", "is": "a saddle", "energy_eV": 1.58, "lengths_Å": {"Ge49–O85": 1.91, "Ge57–H86": 1.78, "O85–H86": 1.22, "Ge49–Ge57": 3.35}, "angles_deg": {"H86–O85–Ge49": 90, "Ge57–Ge49–O85": 62, "O85–H86–Ge57": 165, "Ge49–Ge57–H86": 39}, "imaginary_wavenumber_per_cm": 829, "stiff_vibrations_per_cm": [1312, 2012, 2023, 2067, 3668], "bonded_neighbours_Å": {"Ge49": "F84 1.78, O85 1.91, Ge55 2.41, Ge45 2.47", "Ge57": "H80 1.55, H86 1.78, Ge40 2.43, Ge51 2.44", "O85": "H87 0.97, H86 1.22, Ge49 1.91", "H86": "O85 1.22, Ge57 1.78"}, "hirshfeld_charges_e": {"Ge49": 0.3, "Ge57": -0.01, "O85": -0.2, "H86": 0.03}, "gap_eV": {"r²SCAN+rVV10": 2.0, "HSE06-D3(BJ)": 2.36}, "dipole_e_Å": -0.07}, {"state": "the path's end", "is": "a minimum", "energy_eV": 0.67, "lengths_Å": {"Ge49–O85": 1.8, "Ge57–H86": 1.55, "O85–H86": 2.39, "Ge49–Ge57": 3.34}, "stiff_vibrations_per_cm": [2018, 2052, 2097, 2100, 3756], "bonded_neighbours_Å": {"Ge49": "O85 1.80, F84 1.80, H86 1.95, Ge55 2.45, Ge45 2.47", "Ge57": "H80 1.53, H86 1.55, Ge40 2.40, Ge51 2.41", "O85": "H87 0.97, Ge49 1.80", "H86": "Ge57 1.55, Ge49 1.95"}, "hirshfeld_charges_e": {"Ge49": 0.3, "Ge57": 0.13, "O85": -0.3, "H86": -0.08}, "gap_eV": {"r²SCAN+rVV10": 2.06, "HSE06-D3(BJ)": 2.42}, "dipole_e_Å": -0.07, "other_bonds_since_the_reactants": "Ge49–H86 formed"}]}, "structures": {"about": "Positions in Å of the reacting groups and the atoms that hold them, with the vacuum along +z. The minima and saddles are r²SCAN+rVV10's. The slab is periodic in its plane, so two bonded atoms may be printed a cell apart.", "the path's start": "Ge40 8.00 4.22 13.25; Ge45 6.01 -0.02 13.20; Ge49 6.00 1.48 15.11; Ge51 10.01 1.42 15.23; Ge55 3.98 2.83 15.21; Ge57 8.03 2.81 15.27; H80 7.98 3.75 16.48; F84 5.93 0.35 16.52; O85 7.88 1.41 18.17; H86 8.55 0.78 18.45; H87 7.17 0.86 17.81", "the saddle": "Ge40 8.02 4.23 13.25; Ge45 6.02 -0.09 13.22; Ge49 5.46 1.11 15.30; Ge51 9.97 1.52 15.17; Ge55 3.88 2.94 15.23; Ge57 8.15 3.11 15.40; H80 8.88 4.22 16.20; F84 4.42 -0.12 16.04; O85 6.54 1.08 16.87; H86 7.21 2.00 16.43; H87 7.08 0.28 16.94", "the path's end": "Ge40 8.10 4.36 13.11; Ge45 5.97 -0.06 13.29; Ge49 5.55 1.06 15.45; Ge51 9.95 1.44 15.20; Ge55 3.89 2.85 15.29; Ge57 8.19 3.08 15.14; H80 8.16 3.94 16.41; F84 4.45 -0.13 16.24; O85 6.79 0.93 16.75; H86 6.75 2.53 14.98; H87 6.47 0.26 17.38"}, "run_times": ["search for the step's paths with the learned potential PET-MAD and D3(BJ) (87 atoms): 2,340 s on 16 vCPUs (AMD EPYC).", "starts for a second search with the learned potential PET-MAD and D3(BJ) (87 atoms): 233 s on 8 vCPUs (AMD EPYC).", "searches for saddles and their ends with a learned potential, and not DFT (87 atoms): 38 s on one shared H100.", "single points on a second search's paths with the learned potential PET-MAD and D3(BJ) (87 atoms): 34 s on 4 vCPUs (AMD EPYC).", "search for the lowest product with the learned potential PET-MAD and D3(BJ) (87 atoms): 424 s on 16 vCPUs (AMD EPYC).", "first guesses at the step's saddles with the learned potential PET-MAD and D3(BJ) (87 atoms): 191 s on 16 vCPUs (Intel Xeon).", "relaxations with a learned potential, and not DFT (87 atoms): 51 s on one shared H100.", "checks of the proposed structures with the learned potential PET-MAD and D3(BJ) (87 atoms): 18 s on 8 vCPUs (Intel Xeon).", "single points of a molecule or a capped cluster in HSE06-D3(BJ), ωB97M-V, r²SCAN+rVV10, in a triple-zeta basis, in PySCF, 4 runs (20 to 23 atoms): 183 to 244 s each on 16 vCPUs (AMD EPYC, Intel Xeon).", "single points of a molecule or a capped cluster in HSE06-D3(BJ), ωB97M-V, r²SCAN+rVV10, in a triple-zeta basis, in PySCF (3 atoms): 12 s on 8 vCPUs (AMD EPYC)."]}